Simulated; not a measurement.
{"formula": "In(SO4)(OH)", "space_group": "C2/c", "property": "spin–orbit splittings at the band edges", "method": {"name": "r²SCAN with spin–orbit coupling", "program": "dft", "known_error": "In our tests on 11 semiconductors with no atom heavier than tellurium, r²SCAN's split-off energies were typically 5% under the measured ones (in Carrier and Wei, arXiv:cond-mat/0403409), while its gaps are usually too narrow, and its spin splittings have had only one test against measurement (Sakano et al., arXiv:1205.3005)."}, "notes": ["The bands, and so the gap, were made self-consistent with spin–orbit coupling, with no atom moved.", "The crystal has an inversion, which with time reversal keeps every level twofold, so no band's spins are split.", "The remaining notes are on the crystal's structure and ground state.", "The gap in r²SCAN is typically 20 to 30% too narrow, by our tests."], "values": {"r²SCAN_gap_without_the_coupling_eV": 4.19, "r²SCAN_gap_with_the_coupling_eV": 4.19, "valence_top_at": "Γ", "conduction_bottom_at": "Γ", "valence_spin_splitting_meV": 0, "valence_spin_splitting_coefficient_α_eV_Å": 0, "conduction_spin_splitting_meV": 0, "conduction_spin_splitting_coefficient_α_eV_Å": 0}, "structure": {"cell": {"a": 7.757, "b": 7.36, "c": 7.725, "beta": 119.97}, "sites": [["In", "4c", 0.25, 0.25, 0], ["H", "4e", 0, 0.5141, 0.25], ["S", "4e", 0, 0.141, 0.25], ["O", "4e", 0, 0.6457, 0.25], ["O", "8f", 0.0921, 0.2626, 0.1672], ["O", "8f", 0.1532, 0.0272, 0.4107]], "relaxed_in": "r²SCAN", "starting_structure": "a guess, made by putting other elements into another crystal's structure, and relaxing or resizing it with learned potentials"}, "ground_state": {"method": "r²SCAN", "program": "dft", "energy_above_hull_meV_per_atom": 0, "magnetic_order": "none"}, "notes_on_the_results": {"notes": ["Without the coupling, neither edge is a threefold level that lies clear of the other bands, so no split-off energy is given."]}, "run_times": {"this_property": ["r²SCAN+SOC single point with band energies (16 atoms, 45 k-points, with a search for the band edges over many further k-points): 15 s on 16 vCPUs (AMD EPYC)."]}}